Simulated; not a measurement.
{"formula": "Sc2Mg2CuAuZn2", "space_group": "P-4m2", "property": "orbital make-up of the electronic states", "method": {"name": "r²SCAN, with Löwdin's projections of the states", "program": "our DFT code", "known_error": "In our tests on 61 crystals, our DFT code and VASP agreed within 0.05 eV on a centre and 1 point on a share nine times in ten, but another choice of orbitals often changes a share by 10 to 60% of itself, and typically moves a centre by 0.1 eV, or by 0.3 for an early metal's d and 0.7 for a metal's p."}, "notes": ["Our DFT code projects the states on free atoms' orbitals, made orthogonal by Löwdin's method, and our own script averages over energy, so counts and shares are approximate.", "A shell's centre is the mean energy of the middle 80% of its filled states, over all its element's atoms, and its marks are the means around their 10% and 90% points. Its count includes its share of the bonds, so a formally empty shell has one too.", "In our tests against measurement (in arXiv:1505.05245 and arXiv:2007.11150), r²SCAN put the d states of Zn and Cd 1.6 to 3.2 eV too high.", "Energies are from the Fermi level, and states are counted down to −12 eV, or −17 for Sc 3d and Zn 3d. A shell may have gaps between its marks, so its centre is a mean and needn't be a level. Weight in a distant band can pull a mark far out, and the centre too.", "Densities of states are of both spins, and are converged to about 5%, except beside narrow peaks and in dips. Those at the Fermi level are averaged over about 0.1 eV, so beside a steep edge they take in its tail.", "The rest of the states lies in shells that aren't named, such as most elements' outer s, or in no orbital, as between the atoms. Most metals' empty p shells aren't projected on, so their neighbours' counts and shares take in part of that weight.", "The d shell of Sc is wide enough to take in part of the neighbours' states, so its weight in the filled states and at the Fermi level can be too high.", "These states are calculated without spin–orbit coupling, which would split Au 5d."], "values": {"filled_shells": {"Sc 3d": {"electrons_per_atom": 2.3, "centre_eV": -1.71, "lower_mark_eV": -5.0, "upper_mark_eV": -0.2}, "Cu 3d": {"electrons_per_atom": 9.8, "centre_eV": -3.05, "lower_mark_eV": -3.4, "upper_mark_eV": -2.5}, "Au 5d": {"electrons_per_atom": 9.7, "centre_eV": -5.16, "lower_mark_eV": -5.7, "upper_mark_eV": -4.2}, "Zn 3d": {"electrons_per_atom": 10.0, "centre_eV": -7.43, "lower_mark_eV": -7.5, "upper_mark_eV": -7.3}}, "states_at_the_fermi_level_per_eV_per_atom": 0.49, "mean_states_per_eV_per_atom_in_ranges_from_the_fermi_level": {"−1.5 to 0 eV": 0.5, "−0.3 to 0 eV": 0.54, "0 to 0.3 eV": 0.38, "0 to 1.5 eV": 0.34}, "shares_at_the_fermi_level_percent": {"Sc 3d": 58, "Au 5d": 2, "Cu 3d": 2, "Zn 3d": 1, "the rest": 37}, "states_at_the_fermi_level_per_eV_per_atom_of_its_element": {"Sc 3d": 1.13, "Cu 3d": 0.088, "Au 5d": 0.088, "Zn 3d": 0.011}}, "structure": {"cell": {"a": 4.598, "c": 6.543}, "sites": [["Sc", "2g", 0, 0.5, 0.2436], ["Mg", "2g", 0, 0.5, 0.7554], ["Cu", "1a", 0, 0, 0], ["Au", "1c", 0.5, 0.5, 0.5], ["Zn", "1b", 0.5, 0.5, 0], ["Zn", "1d", 0, 0, 0.5]], "relaxed_in": "r²SCAN", "starting_structure": "a calculated one from the Open Quantum Materials Database"}, "ground_state": {"method": "r²SCAN", "program": "our DFT code", "energy_above_hull_meV_per_atom": 24, "magnetic_order": "none"}, "notes_on_the_results": {"notes": ["Within 1.5 eV of the Fermi level the density of states, per eV and atom and averaged over about 0.1 eV, is highest (0.60) at −0.65 eV. Within 1.5 eV of the Fermi level it is lowest (0.27) at +1.30 eV."]}, "run_times": {"this_property": ["Our DFT code, r²SCAN single point with density of states (8 atoms, 384 k-points, 1,960-point k-mesh for the density of states): 1.7 min on 4 vCPUs (AMD EPYC)."]}}